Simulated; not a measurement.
{"formula": "YCuO3", "space_group": "P6_3cm", "property": "optical response and colour of a metal", "method": {"name": "r²SCAN", "program": "dft", "known_error": "In our tests on 21 metals, its reflectance near 633 nm missed the measured one by 4 percentage points in the median, but by 19 to 28 in copper, TiN and AuAl₂, and in an earlier test by 38 in VN."}, "notes": ["The spectrum is that of independent particles, without local fields or spin–orbit coupling. The free electrons' damping isn't calculated, but taken as 0.1 eV. The transitions between bands are smeared by 0.1 eV, and their lifetimes, which would smooth peaks and dips, are left out.", "A reflectance is a flat surface's at normal incidence, and the colour is that of its mirror reflection in daylight. They and ε are means over polarisations. The film is free-standing and has that mean ε, and the sunlight is AM1.5G. The sphere is far smaller than the wavelength, and a value for a range is a mean over photon energy. The dip is the lowest clear local minimum from 390 to 750 nm, and its place is only rough.", "r²SCAN puts the filled d bands of Cu too high, so any transitions from them begin too low, in a true metal by some tenths of an eV. Correlation, which makes the electrons of a narrow d band heavier, is left out, so the real plasma energies are probably lower."], "caution": "Some of these results are doubtful; see the notes after them.", "values": {"unscreened_plasma_energy_of_free_electrons_eV": null, "polarisation_of_plasmon_and_onset": "none, as they are those of the mean ε", "lowest_plasmon_eV": null, "interband_onset_eV": null, "reflectance_percent": {"450 nm": 11, "550 nm": 33, "633 nm": 35, "650 nm": 36}, "permittivity_at_633_nm": {"ε1": 1.9, "ε2": 7.8}, "dip_in_reflectance": {"wavelength_nm": 450, "reflectance_percent": 11}, "interband_ε2": {"0.5 eV": 7.9, "0.75 eV": 5.1, "1 eV": 7.7, "1.25 eV": 6.6, "1.5 eV": 6.8, "2 eV": 7.5, "3 eV": 2.5, "5 eV": 1.8}, "colour_CIELAB": {"L*": 63, "a*": -3, "b*": 30, "C*": 31}, "sunlight_absorbed_by_an_opaque_piece_percent": 70, "daylight_through_a_10_nm_film_percent": 59, "width_of_hyperbolic_range_eV": 0.0, "absorption_of_a_small_sphere_in_water_um2_per_um3": {"400 to 700 nm": 24, "700 to 1350 nm": 6.9}, "mean_interband_ε2_from_800_to_2500_nm": 6.6}, "structure": {"cell": {"a": 6.195, "c": 10.995}, "sites": [["Y", "2a", 0, 0, 0], ["Y", "4b", "1/3", "2/3", 0.0369], ["Cu", "6c", 0.3335, 0, 0.2719], ["O", "2a", 0, 0, 0.2883], ["O", "4b", "1/3", "2/3", 0.259], ["O", "6c", 0.3138, 0, 0.1085], ["O", "6c", 0.3523, 0, 0.4357]], "relaxed_in": "r²SCAN", "starting_structure": "a calculated one from the Alexandria database"}, "ground_state": {"method": "r²SCAN", "program": "dft", "energy_above_hull_meV_per_atom": 70, "magnetic_order": "none"}, "notes_on_the_results": {"notes": ["In this method it is a semimetal, whose few free carriers depend on how the Fermi level is smeared. Their plasma energy comes out about 0.5 eV (0.6 across c and 0.2 along c), which is too rough to count as a value, and the plasmon gets none either.", "Up to 8 eV, the mean ε₂ of the transitions between bands has local peaks of 9.9 at 1.8 eV, 4.1 at 3.4 eV and 3.4 at 4.6 eV. It is already over 1 at 0.3 eV, the lowest energy that is looked at, so no onset is given.", "At 633 nm, depending on the polarisation, it reflects 37% across c and 32% along c, a contrast of 4 points by the unrounded values.", "Between 0.5 and 5 eV, a small sphere of it in water absorbs with its most prominent peak at 4.80 eV, where its cross-section for each volume is 66 μm² per μm³ and ε is −1.9 + 2.5i for the polarisation that absorbs most. The sphere's plasmon needs ε₁ near −3.5 and a small ε₂.", "From 4.41 eV to 5.02 eV, ε₁ is negative for one polarisation and positive for another, and that is the widest of several such stretches. But to count as hyperbolic it has to be larger in size than ε₂ in both, and no such range is 0.05 eV wide. Within that stretch it comes nearest at 4.84 eV, where ε is 2.6 + 2.4i across c and −1.6 + 2.0i along c.", "The remaining notes are on the crystal's structure and ground state.", "Another structure of this formula, one from Alexandria in space group Pbcm, lies 62 meV per atom below the crystal.", "The ground state's bands, in r²SCAN, touch or overlap only slightly, and that functional can close a real gap."]}, "run_times": {"this_property": ["r²SCAN single point with independent-particle optics (30 atoms, 196 k-points, 293 bands, k·p interpolation between the k-points): 84 s on 16 vCPUs (AMD EPYC)."]}}